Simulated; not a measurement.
{"formula": "CuAl5S8", "space_group": "F-43m", "property": "surface energy and band edges", "of": {"face": "(2 1 0)", "terminations": ["S, with AlS (out of Al2S3) at 0.20 Å, Cu at 0.67 Å, AlS2 (out of Al2S3) at 1.23 Å and Al at 1.78 Å beneath it as cut", "half a plane of Al2S4, with half a plane of Al2S4 at 1.10 Å and Al at 1.65 Å beneath it as cut"]}, "method": {"name": "r²SCAN on a slab", "program": "dft"}, "notes": ["The cut isn't flat, but goes round some atoms.", "The cut breaks 10.8 Al–S (2.48 Å) and 3.6 Cu–S (2.27 Å) bonds per nm², for the two new faces together.", "The slab's two sides differ, so its energy and stress are their means, and any pair of numbers is in the order of the terminations.", "The slab is bare and stoichiometric. A learned potential (PET-OMat) chose its cut.", "The remaining notes are on the crystal's structure and ground state.", "r²SCAN puts Cu's and Ag's filled d levels too high, so such a compound's gap is typically 0.6 to 1.1 eV too narrow, and can close."], "caution": "Some of these results are doubtful; see the notes after them.", "values": {"mean_surface_energy_J_per_m2": null, "ionisation_energy_eV": null, "electron_affinity_eV": null}, "structure": {"cell": {"a": 9.956}, "sites": [["Cu", "4a", 0, 0, 0], ["Al", "4c", 0.25, 0.25, 0.25], ["Al", "16e", 0.6317, 0.6317, 0.6317], ["S", "16e", 0.3832, 0.3832, 0.3832], ["S", "16e", 0.8683, 0.8683, 0.8683]], "relaxed_in": "r²SCAN", "starting_structure": "a calculated one from the Materials Project", "slab": {"atoms": 112, "thickness_A": 17.8, "surface_cell": {"a": 9.96, "b": 12.19, "gamma": 114.1}}}, "ground_state": {"method": "r²SCAN", "program": "dft", "energy_above_hull_meV_per_atom": 0, "magnetic_order": "none"}, "notes_on_the_results": {"notes": ["As cut, the slab has an electric field inside, from a polar cut or from charge that passes between its sides, and it wasn't relaxed. Another termination of this face needn't have one. Such a field tilts a slab's levels, and makes its energy depend on its thickness. So its figures are unreliable, and none is given as a value."], "on_the_method": {"known_error": "None applies, since it gives no value."}}, "run_times": {"this_property": ["The learned potential PET-OMat, first guess at the structure, which DFT may not use (14 atoms): 23 s on 4 vCPUs (AMD EPYC).", "The learned potential PET-OMat, screening and relaxations of candidate slabs, 4 runs (at most 128 atoms): from 57 s (1 face) to 6.2 min (8 faces) on 16 vCPUs, summing to 11 min.", "r²SCAN single point, 20 runs: from 12 s (42 atoms, 9 k-points, cell with vacuum) to 6.9 min (112 atoms, 30 k-points, cell with vacuum) on 16 vCPUs, summing to 42 min.", "r²SCAN single point, 10 runs: from 14 s (14 atoms, 45 k-points) to 6.3 min (14 atoms, 900 k-points) on 4 vCPUs (Intel Xeon), summing to 16 min.", "r²SCAN single point (84 atoms, 6 k-points, cell with vacuum): 4 s on one H100 GPU.", "r²SCAN relaxation in a fixed cell, 5 runs (cell with vacuum): from 39 s (70 atoms, 6 k-points, 5 steps) to 3.9 min (112 atoms, 4 k-points, 8 steps) on 16 vCPUs, summing to 9.9 min.", "r²SCAN relaxation in a fixed cell (42 atoms, 6 k-points, cell with vacuum, 6 steps): 54 s on 4 vCPUs (Intel Xeon 6975P-C).", "r²SCAN single point with band energies, 3 runs (bands at 14 k-points, cell with vacuum): from 66 s (70 atoms, 9 k-points) to 6.7 min (112 atoms, 9 k-points) on 16 vCPUs (Intel Xeon), summing to 12 min.", "r²SCAN single point with band energies, 2 runs (14 atoms, bands at 1 k-point): 6 s (3×3×3 k-mesh) and 10 s (4×4×4 k-mesh) on 4 vCPUs (Intel Xeon).", "HSE06 single point with band energies (14 atoms, 4×4×4 k-mesh, bands at 1 k-point): 21 s on 16 vCPUs (AMD EPYC).", "HSE06 single point, 3 runs (cell with vacuum): from 45 s (42 atoms, 4 k-points) to 4.2 min (70 atoms, 4 k-points) on 16 vCPUs (Intel Xeon), summing to 6.8 min.", "Together these used 23 vCPU-hours and 4 s of an H100.", "These runs were for 7 cuts of its faces together."]}}